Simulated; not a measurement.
{"formula": "Th(SeO3)2", "space_group": "P2_1/c", "property": "spin–orbit splittings at the band edges", "method": {"name": "r²SCAN with spin–orbit coupling", "program": "dft", "known_error": "In our tests on 11 semiconductors with no atom heavier than tellurium, r²SCAN's split-off energies were typically 5% under the measured ones (in Carrier and Wei, arXiv:cond-mat/0403409), while its gaps are usually too narrow, and its spin splittings have had only one test against measurement (Sakano et al., arXiv:1205.3005)."}, "notes": ["The bands, and so the gap, were made self-consistent with spin–orbit coupling, with no atom moved.", "The crystal has an inversion, which with time reversal keeps every level twofold, so no band's spins are split.", "Coordinates of k are in the reciprocal axes of the conventional cell.", "The remaining notes are on the crystal's structure and ground state.", "The gap in r²SCAN is typically 20 to 30% too narrow, by our tests."], "structure": {"cell": {"a": 7.206, "b": 10.872, "c": 8.734, "beta": 125.11}, "sites": [["Th", "4e", 0.245, 0.0983, 0.4843], ["Se", "4e", 0.1946, 0.7145, 0.9321], ["Se", "4e", 0.2884, 0.0673, 0.0663], ["O", "4e", 0.0122, 0.6022, 0.916], ["O", "4e", 0.06, 0.7425, 0.208], ["O", "4e", 0.1666, 0.0903, 0.1841], ["O", "4e", 0.3827, 0.6056, 0.9545], ["O", "4e", 0.4083, 0.2085, 0.0987], ["O", "4e", 0.4766, 0.0194, 0.7863]], "relaxed_in": "r²SCAN", "starting_structure": "a calculated one from the Materials Project"}, "values": {"r²SCAN_gap_without_the_coupling_eV": 4.54, "r²SCAN_gap_with_the_coupling_eV": 4.51, "valence_top_at": "zone-boundary point k = (0.5, 0, 0)", "conduction_bottom_at": "Γ", "valence_spin_splitting_meV": 0, "valence_spin_splitting_coefficient_α_eV_Å": 0, "conduction_spin_splitting_meV": 0, "conduction_spin_splitting_coefficient_α_eV_Å": 0}, "ground_state": {"method": "r²SCAN", "program": "dft", "energy_above_hull_meV_per_atom": 0, "magnetic_order": "none"}, "notes_on_the_results": {"notes": ["Without the coupling, neither edge is a threefold level that lies clear of the other bands, so no split-off energy is given."]}, "run_times": {"this_property": ["r²SCAN+SOC single point with band energies (36 atoms, 20 k-points, with a search for the band edges over many further k-points): 45 s on 16 vCPUs (AMD EPYC)."]}}